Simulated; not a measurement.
{"formula": "Cs2NaSbBr6", "space_group": "Fm-3m", "property": "band gap", "method": {"name": "HSE06, without phonons or spin–orbit coupling, but for the values that name the coupling", "program": "dft", "known_error": "In our tests on 31 oxides and halides of Zn, Cd, Ga, In, Ge, Sn or Sb, HSE06's gap was nearly always narrower than the measured one, by 0.55 eV on average."}, "notes": ["The change that spin–orbit coupling makes to the gap is from HSE06 made self-consistent with it."], "structure": {"cell": {"a": 11.242}, "sites": [["Cs", "8c", 0.25, 0.25, 0.25], ["Na", "4a", 0, 0, 0], ["Sb", "4b", 0.5, 0.5, 0.5], ["Br", "24e", 0.2526, 0, 0]], "relaxed_in": "r²SCAN+rVV10", "starting_structure": "a calculated one from the Materials Project"}, "values": {"band_gap_eV": 3.17, "gap_type": "indirect", "valence_top_at": "W", "conduction_bottom_at": "L", "least_direct_gap_eV": 3.41, "least_direct_gap_at": "L", "band_gap_with_spin_orbit_eV": 3.08, "least_direct_gap_with_spin_orbit_eV": 3.32}, "ground_state": {"method": "r²SCAN+rVV10", "program": "dft", "energy_above_hull_meV_per_atom": 15, "band_gap_eV": 2.75, "band_gap_with_spin_orbit_eV": 2.67, "magnetic_order": "none"}, "run_times": {"this_property": ["HSE06 single point with band energies, 2 runs (10 atoms): 10 s (16 k-points, bands at 2 k-points) and 17 s (3×3×3 k-mesh, bands at 3 k-points) on 16 vCPUs.", "HSE06+SOC single point with band energies (10 atoms, 16 k-points, bands at 2 k-points): 48 s on 16 vCPUs (AMD EPYC).", "Together these used 20 vCPU-minutes."]}}